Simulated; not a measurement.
{"formula": "Mg2Tl", "space_group": "P-62m", "property": "Bader charges", "method": {"name": "r²SCAN, with Bader's analysis of the density", "program": "our DFT code", "known_error": "In our tests on over 100 crystals, our DFT code's and VASP's mean charges of an element differed by 0.01 e in the median, and by about 0.3 e at most, in perchlorates, where our DFT code's match a calculation with all the electrons."}, "notes": ["Sites are numbered by element in the order of the structure's list, and are given only where an element's atoms differ by 0.05 e or more.", "A Bader charge is not an oxidation state: in a salt it's usually smaller, and in an alloy it also counts how the atoms share the space.", "Our own script averages the atoms' charges, and gives any maximum of the density on a bond between two like atoms of a non-metal or metalloid to those atoms.", "Electrons between the atoms, as in an electride, count as an atom's unless the density has a maximum there.", "The values leave out spin–orbit coupling."], "structure": {"cell": {"a": 8.116, "c": 3.633}, "sites": [["Mg", "3f", 0.3762, 0, 0], ["Mg", "3g", 0.7171, 0, 0.5], ["Tl", "1a", 0, 0, 0], ["Tl", "2d", "1/3", "2/3", 0.5]], "relaxed_in": "r²SCAN", "starting_structure": "a calculated one from the Materials Project"}, "values": {"mean_charges_e": {"Mg": 1.4, "Tl": -2.8}, "charges_of_unlike_sites_e": {"Tl1": -3.03, "Tl2": -2.69}, "mean_basin_volumes_Å3": {"Mg": 8.9, "Tl": 51.3}}, "ground_state": {"method": "r²SCAN", "program": "our DFT code", "energy_above_hull_meV_per_atom": 0, "magnetic_order": "none"}, "run_times": {"this_property": ["Our DFT code, r²SCAN single point with Bader charges (9 atoms, 504 k-points): 30 s on 4 vCPUs (AMD EPYC)."]}}